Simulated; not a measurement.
{"series": "The Al adatom on Al2Ti (space group Cmmm)", "what_changes": "the face", "about": "These values are gathered from the members' own records, and the series may have further members that aren't given here. A pair of members is compared in the methods that have both. The methods disagree on it if two put it in opposite orders, each by more than any stated margin, and it's otherwise too close to tell if one is within that margin. Signs are counted likewise. A percentage is null where the mean size is within the margin. Agreement between methods doesn't show that they're right.", "quantities": [{"quantity": "its migration barrier in the easiest direction, in eV", "methods_and_checks": ["Plane-wave DFT, on the structures of each member's meta-GGA, which began from a learned potential's search. PBEsol and RPBE are single points. A migration barrier is the highest saddle of the lowest route found on which the defect advances without end, over the lowest form that has the same atoms, which needn't lie on that route. The faces are bare and relaxed, and are ideal cuts unless a note says otherwise. A plane's energy here is the mean of an ideal cut's two sides, so a single face of another plane can be lower. This method missed its lab check. The main method differed from 11 measured barriers of a metal's own adatom, on faces of Al, Cu, Ir, Rh and W, by 22% on average (9 too high), and gave no value for 1 more. Our limit for passing is 20%. Vacancies, formation energies and compounds' faces are unchecked."], "members": [{"member": "(001)", "note": "Its cell has 75 sites. From the route's own lowest form its barrier is 0.13 eV in r²SCAN. In r²SCAN the Al adatom on (001) forms for under 0.15 eV, so in equilibrium this face wouldn't stay as it was cut.", "r²SCAN": 0.61, "PBEsol": 0.6, "RPBE": 0.51}, {"member": "(010)"}, {"member": "(110)"}]}]}